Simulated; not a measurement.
{"formula": "TiGe2", "space_group": "Fddd", "property": "barrier to an atom's migration", "of": {"atom": "Ge", "mechanism": "vacancy", "path": "the easiest"}, "method": {"name": "r²SCAN in a supercell, on paths from nudged elastic bands in the learned potential PET-MAD", "program": "The DFT code, with UPET 0.3.1 and ASE 3.30 for the paths", "known_error": "For vacancies in eight pure metals in our tests, plain r²SCAN missed measured barriers by 0.12 eV on average."}, "notes": ["The barrier is the least energy, above the lowest form of one isolated vacancy, at which the hops that were found join into an endless path. The energy to make the vacancy, its binding to other defects, and zero-point motion are left out.", "The supercell has 48 atoms and repeats every 10.0 Å, with the crystal's lattice held. The vacancy is neutral, since the crystal is a metal.", "The potential's own values and the size corrections come from structures that the learned potential PET-MAD relaxed and DFT didn't. The potential was trained on r²SCAN.", "Only hops between Ge's own sites were tried, though in an alloy a path through another element's may be lower.", "Each energy has its own size correction, for the strain between the defect and its periodic copies, which the potential finds in a cell of 288 atoms.", "Fixed settings of the search for hops, unless a run says otherwise: BFGS relaxes the defect's forms to 0.015 eV/Å or for 150 steps, whichever comes first. A band starts with 5 to 9 images between its ends, and has springs of 1 eV/Å² and the improved tangent. FIRE moves it to 0.3 eV/Å or for 25 steps, and then, with its top image climbing and looser limits for the others, to 0.04 eV/Å or for 80 steps. A band that passes a resting place is split there. A top image that hasn't settled is then moved on its own, by BFGS. A hop is given up if its ends relax to other places, if over 0.12 eV/Å is left on its top image, or if an atom jumps over 2.2 Å between images. In a larger cell BFGS relaxes each form and saddle to 0.01 eV/Å or for 110 steps, with a saddle kept from moving along its band. Any band still running 120 minutes into the search is stopped, and so is any relaxation at 180 minutes.", "Fixed settings of DFT's correction of a hop: it takes up to 10 quasi-Newton steps, which start from the potential's force constants and move no atom over 0.2 Å. They end once the next is predicted to change the energy by under 0.02 eV, or 0.06 after the last that is allowed, and that change is added. A saddle whose first forces reach 0.15 eV/Å (rms) is also tested by a step off it, if any step is left.", "The remaining notes are on the crystal's structure and ground state.", "A real form can lie above another if it is made at high pressure or temperature. DFT can also misrank two forms, as r²SCAN puts rutile above anatase, and hcp Co above bcc."], "caution": "Some of these results are doubtful; see the notes after them.", "values": {"barrier_eV": 0.22, "path_crosses_the_crystal": "along a", "hops_calculated_in_DFT": [{"between": "two Ge sites", "length_Å": 2.89, "direction": "in the ab plane", "saddle_above_the_lowest_form_eV": 0.22}], "neighbours_of_the_moving_atom": {"at_the_limiting_saddle": "2 Ge at 2.46 Å and 3 Ti at 2.57 to 2.61 Å", "nearest_other_atom_there": "Ti at 3.10 Å", "nearest_Ge_there_had_they_not_moved": "2.37 Å", "nearest_Ge_when_it_is_on_its_lattice_site": "5 at 2.63 to 2.89 Å"}, "size_correction_in_the_barrier_eV": 0.01, "by_the_learned_potential_alone": {"barrier_eV": 0.1, "energies_along_the_limiting_hop_without_size_correction_eV": [0.0, 0.05, 0.07, 0.09, 0.06, 0.05, 0.0], "limiting_hop_bows_by_Å": 0.3}}, "structure": {"origin_choice": 2, "cell": {"a": 5.031, "b": 8.618, "c": 8.755}, "sites": [["Ti", "8a", 0.125, 0.125, 0.125], ["Ge", "16f", 0.125, 0.4572, 0.125]], "relaxed_in": "r²SCAN", "starting_structure": "a calculated one from the Materials Project"}, "ground_state": {"method": "r²SCAN", "program": "dft", "energy_above_hull_meV_per_atom": 48, "magnetic_order": "none"}, "notes_on_the_results": {"notes": ["On the potential's vacancy and saddle, r²SCAN found forces of 0.10 eV/Å (rms). Relaxing them in r²SCAN moved atoms by up to 0.08 Å. That took 1 step for the vacancy and 1 step for the saddle.", "Joining hops into one network in all three directions takes 0.47 eV, by a calculation that rests partly on structures which only the potential relaxed.", "In the supercell the potential has 0.09 eV for the saddle that limits its own easiest path, and on the same structures, with no atom moved, a second potential, PET-OMat, has 0.26 eV.", "The search follows a limited number of forms and hops, and can miss a lower path. Of 4 candidate hops, 3 were followed to a saddle.", "The remaining notes are on the crystal's structure and ground state.", "Another structure of this formula, one built by analogy with a form of HfGe₂, in space group Cmcm, lies 10 meV per atom below the crystal."]}, "run_times": {"this_property": ["The learned potential PET-MAD, relaxations and nudged elastic bands for a vacancy's hops (47 atoms, at least 3 paths, minima and saddles relaxed again with 287 atoms): 2.3 min on 16 vCPUs (AMD EPYC).", "The learned potential PET-MAD, finite-difference Hessian to precondition DFT's steps, 2 runs (47 atoms): 36 s each on 4 vCPUs (AMD EPYC).", "r²SCAN single point, 4 runs (47 atoms, 72 k-points): 61 to 67 s each on 16 vCPUs (AMD EPYC), summing to 4.2 min.", "Together these used 1.8 vCPU-hours."]}}